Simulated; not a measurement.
{"material": "amorphous SiO₂/largely crystalline HfO₂ with an oxide layer of 50% Mg and 50% Nb, at 10.9×10¹⁴ cations/cm²", "family": "thinner and thicker dipole layers between amorphous silica and largely crystalline hafnia", "design": {"dopant": "Mg", "codopant": "Nb", "share": 50, "cations": 12}, "added_cations_1e14_per_cm2": {"Mg": 5.44, "Nb": 5.44}, "method": "Learned potentials made this structure. NEP89 quenched the two films, and PET-MAD relaxed them, and then, with every mass set to 25 u, melted the middle of the stack at 5000 K, held it at 3200 K for 4.5 ps, cooled it to 1400 K in 9 ps and then to 100 K, and relaxed it. r²SCAN in our DFT code at 500 eV (PAW, Γ point, dipole correction) then relaxed it for up to 12 steps, towards 0.12 eV/Å. Atoms tagged 0 stayed where the potentials put them, and those tagged 2 moved as one body. The undoped stacks' and crystalline oxides' values were calculated beforehand in our DFT code, with the same PAW files. A threshold shift is the vacuum step of a blank, which is the same stack with a layer of HfO₂, less this stack's. The blank's layer has as many cations as this one. What HSE06 adds to the blank is taken from a blank with eight. No cell was tested for whether bonds still join the silica to the hafnia.", "check_against_measurements": {"summary": "At these doses this method failed its check, on La, Al and Y. With 4 cations their shifts from the blank were 0.165 V off (root mean square), where predicting no shift gives 0.166, and with 12 they were 0.37 V off, against 0.29. From the stack with no layer, which wasn't the check's zero, they were 0.05 and 0.20 V off. At both doses the three came out in the measured order, and differences between them were 0.04 and 0.31 V off, against 0.26 and 0.47 for predicting none. The measured values were interpolated or scaled from other doses. The other elements, and the gap, thickness and energy, are unchecked.", "properties": {}}, "limits": "There is no silicon channel, gate metal or fixed charge, and the layer was put at the interface by hand. The potentials have no explicit long-range electrostatics. PET-MAD's energies favour large dipoles more than r²SCAN's do, so it probably exaggerates differences between layers. The slab's free faces can set its gap. The melt's height is fixed by an assumed volume for each oxide, which the added thickness mostly repeats.", "zero_of_the_shifts": "The blank only adds HfO₂ to HfO₂, which should shift nothing, yet its vacuum step lies 0.41 ± 0.05 V from that of the stack with no layer, for an unknown cause. So the zero of these shifts is unsure by about that much, and those from the blank were mostly more negative than the measured ones. This layer's mean shift is negative from the blank and positive from the stack with no layer, so the calculation doesn't show which way it moves a threshold.", "cells": 128, "threshold_shift_V": {"mean": -0.16, "standard_error": 0.075}, "added_thickness_angstrom": {"mean": 3.581, "standard_error": 0.024}, "slab_gap_r2SCAN_plus_HSE06_opening_eV": {"mean": 4.095, "standard_error": 0.052}, "energy_per_cation_from_crystalline_oxide_eV": {"mean": -0.017, "standard_error": 0.02}, "single_cells_shifts_V": [0.3, 0.81, -0.93, 0.77, -0.91, 0.19, 0.92, 0.46, -0.29, 0.4, -0.5, -0.63, 0.39, 0.42, -1.55, 0.1, 0.88, -0.59, -0.12, -0.07, -0.99, -0.19, 1.86, -1.08, -1.17, -0.04, -0.87, -0.58, 0.84, 0.34, -0.85, -0.64, -0.35, -2.23, 0.98, -0.42, -0.2, 0.17, -0.02, -1.2, -0.86, -1.17, 0.44, -0.21, 0.27, -0.27, -0.63, 0.35, 0.01, 0.38, -1.72, -0.72, 0.48, 0.95, 0.25, -2.15, 1.49, -2.31, -0.2, -0.61, -0.88, 0.27, -0.39, -0.98, -0.31, 0.71, -1.07, 0.06, 1.89, -0.89, -0.0, 0.32, 0.29, -1.52, 0.01, -0.76, 0.34, -0.48, -0.5, -0.72, 0.67, -1.45, 1.7, -0.79, -0.04, 0.25, 0.21, 0.7, 0.55, -0.65, -0.25, 0.37, -1.43, -1.17, -1.02, -2.16, 0.49, 0.23, -1.3, -1.19, 0.09, 0.37, 1.45, -0.35, 0.15, -1.08, 0.76, 1.06, -0.4, -0.27, 0.8, 0.79, -0.97, -0.16, -0.38, -0.0, 0.32, -0.66, -0.55, 1.19, 1.53, 1.18, -0.09, -0.41, -0.87, -0.15, -0.11, -0.04], "report": "Means over 128 cells, each ± its standard error. Learned potentials melted, quenched and relaxed them, and r²SCAN relaxed their middles further.\nThreshold shift from the blank: −0.16 ± 0.07 V. Single cells scatter by 0.85 V, with quartiles of −0.73, −0.14 and +0.37 V.\nThat is a dipole of −0.04 ± 0.02 D for each added cation, counted positive where the hafnia's side is positive.\nFrom the stack with no layer, the shift would be +0.25 ± 0.08 V. At this dose that zero came nearer the measurements, on the three elements that were compared. The two zeros give opposite signs here.\nFormal ionic charges on the same atoms, with no electronic screening, would give −0.35 ± 0.31 V from the blank.\nIn 4 of the cells, HSE06 at fixed atoms moves the shift by −0.01 ± 0.03 V. That isn't included.\nMeasured with Mg alone, in other stacks: −0.2 V (Ritzenthaler et al., ICICDT 2015) and −0.5 V (Sato et al., VLSI Symposium 2008), both at unknown doses.\nNo measured shift was compared for Nb.\nMg: effective coordination number 4.3, with Mg–O bonds of 2.03 Å. Of its oxygens, 37% also bind Si and 44% Hf. Its depths have a standard deviation of 2.5 Å.\nNb: effective coordination number 4.6, with Nb–O bonds of 1.92 Å. Of its oxygens, 23% also bind Si and 50% Hf. Its depths have a standard deviation of 1.8 Å.\nAgainst the stack with no layer, Si–O–Si bridges change by −1.9 ± 0.2 a cell, and oxygens on just one Si by +4.0 ± 0.4. Against the blank, whose HfO₂ itself opens about two bridges, they change by +0.5 ± 0.2 and −0.8 ± 0.4.\nThickness added to the stack with no layer: +3.58 ± 0.02 Å. The melt was held 3.54 Å taller, by an assumed 32.6 Å³ for each added cation with its oxygen, so this thickness mostly repeats an input.\nGap of the whole slab: 4.10 ± 0.05 eV, against 5.10 in the blank. It is r²SCAN's mean of 2.98 eV, plus the 1.12 eV that HSE06 adds in 4 of the cells.\nIn r²SCAN the highest filled state lies 94% on O, with 25% in the two unmelted outer layers. In r²SCAN the lowest empty state lies 64% on Nb, 32% on O, with 0% in the two unmelted outer layers. A state's shares are as our DFT code divides it among the atoms, and another division would give other shares.\nEnergy to take in a cation from MgO (space group 225, relaxed in r²SCAN in VASP) and Nb₂O₅ (space group 15, relaxed in r²SCAN in VASP): −0.02 ± 0.02 eV. It includes what the fast quench leaves in the glass.\nThe blank's layer has as many cations as this one. What HSE06 adds to the blank is taken from a blank with eight. No cell was tested for whether bonds still join the silica to the hafnia.\nr²SCAN's root mean square force on the melted atoms was 0.18 eV/Å before it relaxed them. The largest force left in a cell has a median of 0.10 eV/Å, and is at most 1.98.", "run_times": ["melt and quench of 2 cells with the learned potential PET-MAD, 64 runs (177 atoms): 2,523 to 6,088 s each on 4 vCPUs (AMD EPYC, Intel Xeon).", "r²SCAN relaxation in our DFT code, 128 runs (177 atoms): 108 to 919 s each on 16 vCPUs (AMD EPYC, Intel Xeon).", "HSE06 single point in our DFT code, 4 runs (177 atoms): 481 to 632 s each on 16 vCPUs (AMD EPYC)."]}